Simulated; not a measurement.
{"material": "amorphous Si₉₀O₁₀ at 2.385 g/cm³", "nominal_atomic_percent": {"O": 10.0, "Si": 90.0}, "how_its_cells_were_made": "Learned potentials (NEPs) cooled 6 melts of about 100 atoms (starting temperature 2200 to 2700 K) at 4.4 to 240 K/ps, at the stated density. Of several coolings of each, the amorphous one of lowest energy was annealed by the learned potential PET-MAD. The amorphous ones were 4 from NEP89 and 2 from the NEP fitted to PBEsol. VASP, in r²SCAN+rVV10 without spin, then relaxed each glass's atoms at 0 K. Springs hindered gas molecules from forming while it was hot. The density is an input. So fast a quench leaves far more dangling bonds than a real film has, and the composition may really crystallise or unmix.", "cell": "Number 3 of 6. One cell's values scatter about the glass's.", "atoms_in_the_cell": {"O": 10, "Si": 90}, "structure": {"method": "A learned potential's quench, last relaxed in r²SCAN+rVV10 by our DFT code.", "cubic_cell_side_angstrom": 12.323, "positions_angstrom": {"O": [[5.03, 1.63, 4.4], [3.41, 0.25, 2.88], [6.74, 3.37, 3.15], [2.39, 1.92, 4.65], [3.52, 0.83, 0.31], [3.55, 11.97, 5.42], [5.41, 1.64, 1.84], [5.17, 11.35, 1.41], [4.11, 3.66, 3.11], [4.29, 1.35, 7.25]], "Si": [[10.34, 12.19, 3.42], [3.59, 0.87, 4.37], [2.73, 4.9, 10.52], [1.8, 8.04, 4.69], [0.82, 8.6, 11.37], [1.03, 5.59, 1.73], [12.23, 1.0, 10.73], [10.57, 12.27, 1.05], [8.85, 0.69, 6.98], [6.49, 10.74, 0.63], [6.81, 7.58, 4.72], [7.14, 12.22, 11.21], [9.78, 10.02, 4.19], [5.33, 2.61, 3.13], [12.12, 9.67, 9.52], [2.02, 10.57, 12.18], [7.92, 2.07, 11.14], [1.95, 7.68, 6.97], [1.13, 9.79, 7.63], [7.97, 2.98, 4.21], [2.88, 2.62, 10.0], [2.65, 9.46, 1.86], [4.38, 0.4, 1.6], [8.38, 5.68, 7.03], [5.72, 9.64, 4.98], [4.16, 4.2, 0.0], [2.41, 11.47, 8.48], [2.41, 7.34, 0.9], [8.17, 10.9, 7.63], [9.0, 7.37, 5.62], [0.92, 3.17, 1.27], [7.93, 5.36, 0.05], [10.92, 11.74, 9.62], [11.79, 4.3, 7.22], [8.46, 2.33, 8.73], [11.06, 0.21, 7.38], [7.53, 10.89, 4.17], [11.61, 2.98, 11.91], [0.24, 2.02, 7.11], [1.69, 5.83, 3.97], [12.05, 4.84, 4.88], [11.97, 3.0, 3.35], [9.43, 5.41, 10.49], [11.81, 10.62, 6.17], [9.76, 9.36, 6.71], [5.88, 10.67, 7.41], [10.62, 6.55, 4.13], [8.68, 11.12, 9.87], [0.59, 0.09, 0.47], [3.52, 10.66, 10.35], [3.83, 8.86, 3.76], [1.39, 1.22, 8.95], [11.45, 5.26, 11.46], [9.31, 5.7, 2.15], [6.24, 5.18, 9.62], [3.95, 5.27, 3.51], [6.44, 3.32, 8.19], [0.29, 6.4, 8.06], [9.73, 10.08, 0.55], [4.34, 6.12, 1.32], [4.15, 6.88, 7.15], [7.63, 7.48, 2.55], [0.14, 11.67, 4.16], [2.81, 2.31, 0.01], [9.73, 3.37, 2.65], [4.47, 8.49, 10.15], [6.38, 3.85, 11.57], [7.29, 7.01, 8.57], [11.77, 8.54, 4.09], [4.04, 12.06, 6.98], [5.38, 11.95, 9.71], [11.26, 6.42, 1.15], [9.19, 7.52, 9.75], [0.48, 9.89, 2.51], [8.45, 0.71, 4.62], [0.79, 1.54, 4.84], [8.48, 9.2, 11.09], [6.38, 7.01, 0.68], [0.86, 6.32, 10.37], [4.19, 6.22, 9.4], [5.53, 8.5, 8.08], [6.91, 4.19, 6.05], [11.58, 8.73, 0.82], [10.92, 8.07, 8.36], [9.69, 4.3, 8.38], [8.08, 9.79, 2.14], [6.21, 8.85, 11.66], [4.78, 1.78, 8.8], [5.35, 5.84, 5.33], [9.63, 2.12, 0.54]]}}, "density": {"method": "It's an input.", "g_per_cm3": 2.39}, "pressure": {"method": "The static pressure at that density, in r²SCAN+rVV10 by our DFT code.", "known_error": "It was within 1.5 GPa of VASP's in 19 films. It depends on the quench, and isn't a prediction of a deposited film's stress.", "gpa": 1.5}, "thermal_conductivity": {"method": "Calculated by the harmonic theory of Allen and Feldman, in r²SCAN+rVV10 without spin, by our plane-wave PAW DFT code. That relaxed the cell's atoms again at its volume, to 0.003 eV/Å, and found its force constants by perturbation theory, at 500 eV and the k-point (¼, ¼, ¼). They were interpolated to 4×4×4 wavevectors. The long-ranged forces of the Born charges are left out in this cell, where the filled and empty levels at that k-point, which may be a defect's, lie within 0.5 eV, and the levels there are smeared by 0.05 eV. A mode's diffusivity sums its couplings to the others by the heat flux, and we gave that sum's delta function a Gaussian's standard deviation of 1.1 meV, which is four spacings of the lower half of the modes. The modes have Bose–Einstein statistics, and the structure is frozen at every temperature. Anharmonicity, the long free paths of sound waves, any electrons' heat and a film's interfaces are left out.", "known_error": "It failed its check, and can read far too low. For 17 films of silicon nitride, silicon and carbon at room temperature, it gave a median 0.7 of the measured value, and 0.4 to 1.0 for eight in ten. It told them apart no better than one constant does. Hydrogenated silicon came out at a third of the measured value, and a bulk diamond-like carbon at under a tenth. Three carbon films read 0.8 to 1.5 at room temperature, and 0.4 to 0.9 at 100 K.", "cautions": ["Some of these results are doubtful; see the notes after them."], "at_300_k_w_per_m_k": 0.716, "along_x_y_and_z_at_300_k_w_per_m_k": [0.711, 0.763, 0.674], "by_temperature_w_per_m_k": {"100 K": 0.434, "150 K": 0.567, "200 K": 0.643, "250 K": 0.688, "300 K": 0.716, "400 K": 0.747, "500 K": 0.762, "600 K": 0.771}, "notes_on_the_results": {"cautions": ["In this cell, halving or doubling the Gaussian changes the value at 100 K by 10%."]}}, "run_times": ["r²SCAN+rVV10 relaxation, perturbation theory and Allen–Feldman sums in our DFT code (100 atoms): 1,429 s on 16 vCPUs (AMD EPYC)."]}